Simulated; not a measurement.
{"formula": "Ag2SeO3", "space_group": "P2_1/c", "property": "point defect", "of": {"defect": "interstitial H"}, "method": {"name": "HSE06 supercell at one k-point, with the atoms held where r²SCAN left them after a search in PBEsol, and corrected for its size", "program": "VASP 6.6.1, with our DFT code for the band gap and the permittivities, and pydefect 0.10.1 for the correction", "known_error": "Hydrogen's levels were 0.09 eV from measured ones on average in eight semiconductors, though in wide gaps it came out deep where a shallow state is also seen."}, "notes": ["Charges from +1 to −1 were calculated, in a supercell of 96 atoms whose images lie 11.9 Å apart. There, at one mean-value k-point, away from Γ, VASP relaxed eleven defect structures with PBEsol, and then, with r²SCAN, the best at each charge that the defect held. A relaxation stops, often at its first step in the second functional, once it is predicted to gain under 4 meV more in the first or 8 meV in the second, and that gain is counted. One that runs out of steps may have up to 50 meV left. The size correction (after Kumagai and Oba) uses a static permittivity of 8.4 to 11.7 by axis.", "Only its likeliest places were calculated, so a lower one may have been missed. Only the nearest neighbours are listed, so longer bonds may be left out.", "The remaining notes are on the crystal's structure and ground state.", "r²SCAN puts Cu's and Ag's filled d levels too high, so such a compound's gap is typically 0.8 to 1.5 eV too narrow, and can close."], "caution": "Some of these results are doubtful; see the notes after them.", "structure": {"cell": {"a": 4.821, "b": 10.358, "c": 6.986, "beta": 89.7}, "sites": [["Ag", "4e", 0.2293, 0.0848, 0.1271], ["Ag", "4e", 0.2217, 0.7492, 0.0965], ["Se", "4e", 0.2515, 0.0924, 0.6578], ["O", "4e", 0.1034, 0.6064, 0.8557], ["O", "4e", 0.2739, 0.5347, 0.313], ["O", "4e", 0.3124, 0.2186, 0.812]], "relaxed_in": "r²SCAN", "starting_structure": "a calculated one from the Materials Project"}, "values": {"host_band_gap_eV": 3.35, "stable_charges": null, "transition_levels": [{"charges": "+1/-1", "above_valence_band_eV": null, "below_conduction_band_eV": null}]}, "ground_state": {"method": "r²SCAN", "program": "our DFT code", "energy_above_hull_meV_per_atom": 0, "magnetic_order": "none"}, "notes_on_the_results": {"notes": ["VASP then ran HSE06 on two of the defect's structures and on the perfect cell, with the atoms held. Those are the states that were stable in r²SCAN or might become so, and the hybrid hasn't tested any other charge. The valence-band top is the perfect cell's highest level, moved by r²SCAN's step from its k-point to the true top, and the gap of 3.3 eV is HSE06's by our DFT code.", "As the Fermi level rises through the gap, the defect's charge seems to go from +1 to −1. (+1/−1) isn't settled: at a charge of 0, the search for a trapped electron found only one that has at most a quarter of its orbital on any one atom, and whose depth this method can't give. Whatever that state's energy, the charges +1 and −1 cross 2.45 eV above the valence-band top and 0.89 eV below the conduction-band bottom, so the donor level is at least that deep. The charge of −1 may not be stable at all, since the state at a charge of 0 may lie lower.", "Counting from the valence-band top, the study from r²SCAN's energies, in the same gap, has (+1/−1) unsettled at 2.35 eV.", "At a charge of +1, it has 1 O at 0.99 Å. At a charge of −1, it has 3 Ag at 1.73 to 1.84 Å.", "At a charge of +1 and −1 at least one starting structure didn't settle, or rearranged the whole cell, and is left out.", "HSE06 often makes so wide a gap too narrow, by a few tenths of an eV or, in the widest, by over 2 eV, so levels may lie further from one edge or both than is given, and one just inside the true gap may be missed."]}, "run_times": {"this_property": ["Our DFT code, r²SCAN single point (24 atoms, 36 k-points): 17 s on 4 vCPUs (AMD EPYC).", "Our DFT code, HSE06 single point with band energies (24 atoms, 45 k-points, bands at 3 k-points): 5.8 min on 16 vCPUs (AMD EPYC).", "Our DFT code, r²SCAN single point with band energies (24 atoms, 72 k-points, bands at 4 k-points): 13 s on 16 vCPUs (AMD EPYC).", "Our DFT code, r²SCAN DFPT Γ-point phonons, permittivity and Born charges with their ground state (24 atoms, 48 k-points, further k-points of its own for the field's response): 2.4 min on 16 vCPUs (AMD EPYC).", "pydefect, finite-size charge corrections, 16 runs: 2 to 4 s each on 4 vCPUs (AMD EPYC), summing to 48 s.", "Its runs, timed or not, include those on the perfect crystal, and the semilocal search for the defect's structures."]}}